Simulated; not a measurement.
{"fragment": "SiIN(CH3)2", "formula": "SiC2H6NI", "face": "ScSi(010)", "about": "Part of a network of reactions for the thermal atomic layer deposition of ScSi on itself. The slab was cut from the crystal at rev-vdW-DF2's lattice (a = 3.975, b = 9.870, c = 3.658 Å), and is 7.6 Å thick, with its lowest 50% of atoms held and Sc and Si outermost. In rev-vdW-DF2 it had the lowest surface energy of 26 endings of 9 low-index faces that aren't polar, each in its smallest cell, at chemical potentials midway between those of the film's equilibria with its two neighbouring solids. In rev-vdW-DF2's tests of this slab with Cl, CO and an adatom, a finer k-mesh than the energies' moved an energy of adsorption by up to 0.01 eV (0.6%), a wider cell (where the site was the same) by 0.007 eV (0.3%), and more held layers by 0.02 eV (1.1%), where the percentages are of those energies' mean size. Its low work function can bring the program's warning of density in the vacuum, but 7.5 Å more vacuum moved the energies of HN(CH₃)₂, CH₃ and Br by at most 0.001 eV (0.1% of their binding).", "method": "Plane-wave PAW DFT. rev-vdW-DF2 made the structures and vibrations, from starts that learned potentials proposed, and r²SCAN+rVV10, optB88-vdW and RPBE are single points on those structures. optB88-vdW is close kin to rev-vdW-DF2, so their agreement shows little, and RPBE has no dispersion, so it binds large fragments too weakly. A star marks what is adsorbed. Each fragment is alone in its cell on a clean face, where a film that grows is crowded and rough. Energies are electronic, with no zero-point energy unless they say so. The slab is Sc32Si32, with its lowest 32 atoms held, in a cell of 1.16 nm² by 25 Å, with a dipole correction. Its k-mesh is 2×2 shifted for structures and 3×3 for energies, which are extrapolated from a Gaussian smearing of 0.2 eV. Each energy had a search for lower electronic states. rev-vdW-DF2's also tested for a magnet, and the other methods have spin only where it found one. Free molecules and solids were relaxed in rev-vdW-DF2 too, in cells and meshes of their own, and each method has one cutoff for them and the slab. Atoms count as bonded within 1.22 times the sum of their covalent radii plus 0.1 Å, and hollows of different stacking aren't told apart. Wavenumbers are with the slab held still, so by the reduced mass the stretch of a bond to one of its atoms is too low, by up to about half where that atom is much the lighter.", "search": "The learned potential PET-MAD relaxed 112 starts, which were made by docking it at random sites. Another learned potential relaxed 144 more starts. DFT relaxed 2 of the proposed structures.", "known_errors": ["Against 9 binding energies of H, O and small molecules on Ru, Rh and Ir, derived from measurements, the mean absolute error was 0.33 eV (29% of the mean size) in rev-vdW-DF2, 0.49 (43%) in r²SCAN+rVV10, 0.33 (29%) in optB88-vdW and 0.29 (25%) in RPBE. In rev-vdW-DF2, all of them were too strong. RPBE's error is mostly that of NH₃ and two alkanes, which it binds too weakly or not at all. In rev-vdW-DF2, 7 differences between them of over 0.2 eV (0.61 on average) were 25% off, and 100% had the right sign. So rev-vdW-DF2 missed our pass mark (0.2 eV and 25%, with differences under 50% off and 85% right in sign). Trends between faces are barely tested. No measured case had a halogen, a precursor or a large ligand, or was on Mo or a compound.", "A random 75 early fragments were searched again, about three times as hard and from another seed. In rev-vdW-DF2 that found a state over 0.1 eV lower (3% of a mean formation energy) in 6 of them, by at most 0.8 eV. The larger ones among them had had about 50 to 65 starts on PET-MAD, where later ones have 112."], "first_starts_that_became_something_else_on_PET-MAD": {"SiN(CH3)2* + I*": 112}, "outcome": "No minimum was found in which it stays whole. In rev-vdW-DF2 the lowest of its starts relaxed to SiN(CH3)2* + I*.", "doubts": ["Some of these results are doubtful; see the notes after them."], "notes_on_the_results": {"doubts": ["It has a pose in rev-vdW-DF2 that counts as broken, though its Si–I distance is only 3.36 Å, so whether it stays whole depends on where a bond is taken to end."]}, "run_times": ["a search for a fragment's poses with the learned potential PET-MAD (75 atoms): 370 s on 16 vCPUs (AMD EPYC).", "relaxations with a learned potential, and not DFT (75 atoms): 27 s on one shared H100.", "rev-vdW-DF2 relaxation of a slab, 3 runs (64 to 75 atoms): 66 to 209 s each on 16 vCPUs (Intel Xeon).", "rev-vdW-DF2 single point on a slab, with a search for lower electronic states, 2 runs (64 atoms): 26 to 242 s each on 16 vCPUs (AMD EPYC, Intel Xeon).", "r²SCAN+rVV10 single point on a slab, with a search for lower electronic states (64 atoms): 99 s on 16 vCPUs (AMD EPYC).", "optB88-vdW single point on a slab, with a search for lower electronic states (64 atoms): 34 s on 16 vCPUs (AMD EPYC).", "RPBE single point on a slab, with a search for lower electronic states (64 atoms): 48 s on 16 vCPUs (Intel Xeon)."]}